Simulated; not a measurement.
{"formula": "SrMgZn", "space_group": "P2_1/c", "property": "relaxed structure and formation energy", "method": {"name": "r²SCAN", "program": "dft", "known_error": "On alloys and other crystals with few anions or none in our tests, it missed measured formation enthalpies by 0.05 eV per atom and volumes by 1.5% on average. Its competing phases and elements may have used any of our builds. Put on one zero, their energies agreed within 0.13 meV per atom in nine of ten, but about one magnetic run in fifty ended in another state."}, "notes": ["A learned potential took the relaxation's first steps, and DFT finished it. No distortion of lower symmetry was looked for, except any that an order of spins or orbitals brings, so the crystal may be unstable against one.", "The hull is built from a list of measured and predicted phases of these elements, in the same method. Most of those were relaxed by a learned potential and then loosely by DFT, which in a few left the potential's cell as it was.", "The states at the Fermi level are averaged over about 0.1 eV.", "The formation energy is relative to fcc Sr (ferromagnetic in r²SCAN, unlike the real metal; the moments lower that metal by about 8 meV per Sr atom), hcp Mg and hcp Zn."], "values": {"formation_energy_eV_per_atom": -0.153, "energy_above_hull_meV_per_atom": 25, "cohesive_energy_eV_per_atom": 1.81, "band_gap_eV": 0.0, "states_at_fermi_level_per_eV_per_atom": 0.64, "unenhanced_sommerfeld_coefficient_mJ_per_K2_per_mol_of_atoms": 1.51, "density_g_per_cm3": 3.51, "volume_Å3_per_atom": 27.98, "magnetic_order": "none", "dimensions_of_bonding": 3, "is_polar": false, "nearest_neighbours_Å": {"Zn–Zn": 2.75, "Mg–Zn": 2.87, "Sr–Zn": 3.25}, "neighbours": {"Sr": "5 Zn at 3.25 to 3.43 Å, 6 Mg at 3.61 to 3.79 Å and 3 Sr (2 at 3.97 and 1 at 4.05 Å)", "Mg": "3 Zn (1 at 2.87 and 2 at 2.91 Å), 3 Mg (1 at 3.41 and 2 at 3.50 Å) and 6 Sr at 3.61 to 3.79 Å [distorted anticuboctahedron]", "Zn": "1 Zn at 2.75 Å, 3 Mg (1 at 2.87 and 2 at 2.91 Å) and 5 Sr at 3.25 to 3.43 Å"}, "lowest_mixture_of_other_formulas": [{"formula": "SrMg2", "space_group": "P6_3/mmc", "share_of_atoms": 0.5, "formation_energy_eV_per_atom": -0.111, "structure_is_from": "the Materials Project"}, {"formula": "SrZn2", "space_group": "Imma", "share_of_atoms": 0.5, "formation_energy_eV_per_atom": -0.246, "structure_is_from": "the Materials Project"}], "energy_above_that_mixture_meV_per_atom": 25}, "structure": {"cell": {"a": 6.887, "b": 6.092, "c": 8.602, "beta": 111.53}, "sites": [["Sr", "4e", 0.1756, 0.1079, 0.3715], ["Mg", "4e", 0.416, 0.6064, 0.303], ["Zn", "4e", 0.188, 0.6016, 0.5281]], "relaxed_in": "r²SCAN", "before_relaxation": {"source": "a calculated one from the Alexandria database", "space_group": "P2_1/c", "cell": {"a": 6.858, "b": 6.137, "c": 8.7, "beta": 111.55}, "sites": [["Sr", "4e", 0.1783, 0.1103, 0.372], ["Mg", "4e", 0.4134, 0.6057, 0.3002], ["Zn", "4e", 0.189, 0.6059, 0.5271]]}}, "notes_on_the_results": {"notes": ["Another structure of this formula, one built by analogy with a form of SrMgPt, in space group P4/nmm, lies 20 meV per atom below the crystal. That structure has a formation energy of −0.173 eV per atom and 28.1 Å³ per atom, and is listed with 6 atoms in its primitive cell. On its own mesh of k-points, that structure's gap is zero in r²SCAN.", "No lower state came from starting with parallel spins."]}, "run_times": {"relaxation_and_ground_state": ["The learned potential PET-MAD, first guess at the structure, which DFT may not use (12 atoms): 15 s on 4 vCPUs (AMD EPYC).", "r²SCAN single point, 2 runs (12 atoms): 27 s (100 k-points, light settings) and 60 s (30 k-points, spin-polarised) on 4 vCPUs (Intel Xeon).", "r²SCAN single point, 3 runs (12 atoms): from 9 s (100 k-points, spin-polarised, light settings) to 13 s (270 k-points) on 16 vCPUs (Intel Xeon), summing to 34 s.", "r²SCAN relaxation, 2 runs (12 atoms, 4 steps): 14 s (120 k-points) and 17 s (270 k-points) on 16 vCPUs.", "r²SCAN single point with band energies (12 atoms, 144 k-points, bands at 216 k-points): 27 s on 16 vCPUs (Intel Xeon).", "Together these used 31 vCPU-minutes."]}}